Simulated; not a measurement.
{"formula": "CuP2Se", "space_group": "Pbca", "property": "point defect", "of": {"defect": "S on Se's site"}, "method": {"name": "r²SCAN+rVV10 supercell at one k-point, searched from several starting structures in PBEsol, corrected for its size, and set against HSE06's band edges", "program": "VASP 6.6.1, with our DFT code for the band edges and the permittivity, and pydefect 0.10.1 for the correction"}, "notes": ["Charges from +2 to −2 were calculated, in a supercell of 128 atoms whose images lie 12.9 Å apart. There, at one mean-value k-point, away from Γ, VASP relaxed 15 defect structures with PBEsol, and then, with r²SCAN+rVV10, the best at each charge that the defect held. A relaxation stops, often at its first step in the second functional, once it is predicted to gain under 4 meV more in the first or 8 meV in the second, and that gain is counted. One that runs out of steps may have up to 50 meV left. The size correction (after Kumagai and Oba) uses a static permittivity of 10.3 to 14.8 by axis.", "An electron that might trap itself beside it wasn't sought. Only the nearest neighbours are listed, so longer bonds may be left out.", "The remaining notes are on the crystal's structure and ground state.", "r²SCAN+rVV10 puts Cu's and Ag's filled d levels too high, so such a compound's gap is typically 0.6 to 1.1 eV too narrow, and can close."], "values": {"host_band_gap_eV": 1.46, "stable_charges": [0], "transition_levels": [], "formation_energy_with_fermi_level_at_valence_band_top_eV": {"0": 0.21}, "formation_energy_with_fermi_level_in_mid_gap_eV": 0.21, "growth_for_these_energies": {"favours_the_defect": "most", "chemical_potentials_from_elements_at_0_K_eV": {"S": -0.39, "Se": -0.1}, "in_equilibrium_with": ["solid Cu₂P₇ from the Materials Project", "solid PSe from the Materials Project", "solid Cu₃PS₄ from the Materials Project"]}}, "structure": {"cell": {"a": 5.596, "b": 6.492, "c": 16.638}, "sites": [["Cu", "8c", 0.1613, 0.0742, 0.1205], ["P", "8c", 0.1975, 0.7161, 0.4072], ["P", "8c", 0.1959, 0.52, 0.996], ["Se", "8c", 0.0095, 0.7447, 0.6807]], "relaxed_in": "r²SCAN+rVV10", "starting_structure": "a calculated one from the Materials Cloud three-dimensional crystals database, as copied in the data set Massive Atomic Diversity"}, "ground_state": {"method": "r²SCAN+rVV10", "program": "our DFT code", "energy_above_hull_meV_per_atom": 0, "magnetic_order": "none"}, "notes_on_the_results": {"notes": ["Aligned by the mean electrostatic potential, HSE06's valence-band top lies 0.44 eV below r²SCAN+rVV10's, and its conduction-band bottom 0.15 eV above r²SCAN+rVV10's, whose gap is 0.87 eV with the supercell's settings. Unless it is said below, a deep level stays put while those edges move, so its depth changes by that edge's shift.", "The defect is neutral at every Fermi level, with no level in the gap.", "At a charge of 0, it has 1 P at 2.11 Å and 2 Cu at 2.30 to 2.34 Å, where Se had 1 P at 2.29 Å and 2 Cu at 2.40 to 2.45 Å."], "on_the_method": {"known_error": "This sort of defect wasn't checked systematically, but donors' levels deeper than 0.1 eV were 0.4 eV from measured ones on average, and anion vacancies' 0.6 eV; formation energies were 0.5 eV off for Schottky and Frenkel pairs, nearly all in halides, and a like calculation of neutral oxygen vacancies was 0.8 eV off."}}, "run_times": {"this_property": ["Our DFT code, r²SCAN single point (32 atoms, 18 k-points): 38 s on 4 vCPUs (Intel Xeon).", "Our DFT code, r²SCAN single point (32 atoms, 72 k-points): 14 s on 16 vCPUs (AMD EPYC).", "Our DFT code, r²SCAN single point with band energies, 3 runs (32 atoms, 40 k-points): from 19 s (bands at 23 k-points) to 37 s (bands at 79 k-points) on 16 vCPUs (AMD EPYC), summing to 80 s.", "Our DFT code, HSE06 single point with band energies (32 atoms, 30 k-points, bands at 4 k-points): 69 min on 32 vCPUs (AMD EPYC).", "Our DFT code, r²SCAN single point with band energies (32 atoms, 36 k-points, bands at 4 k-points): 17 s on 16 vCPUs (AMD EPYC).", "Our DFT code, r²SCAN DFPT Γ-point phonons, permittivity and Born charges with their ground state (32 atoms, 40 k-points, further k-points of its own for the field's response): 4.0 min on 16 vCPUs (AMD EPYC).", "pydefect, finite-size charge corrections, 12 runs: 2 to 3 s each on 4 vCPUs (AMD EPYC), summing to 34 s.", "Its runs, timed or not, include those on the perfect crystal, and any on an element, but not those behind its hull of competing phases."]}}